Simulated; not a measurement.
{"formula": "ScCoAl2", "space_group": "Cmcm", "property": "optical response and colour of a metal", "method": {"name": "r²SCAN", "program": "dft", "known_error": "In our tests on 21 metals, its reflectance near 633 nm missed the measured one by 4 percentage points in the median, but by 19 to 28 in copper, TiN and AuAl₂, and in an earlier test by 38 in VN."}, "notes": ["The spectrum is that of independent particles, without local fields or spin–orbit coupling. The free electrons' damping isn't calculated, but taken as 0.1 eV. The transitions between bands are smeared by 0.1 eV, and their lifetimes, which would smooth peaks and dips, are left out.", "A reflectance is a flat surface's at normal incidence, and the colour is that of its mirror reflection in daylight. They and ε are means over polarisations. The film is free-standing and has that mean ε, and the sunlight is AM1.5G. The sphere is far smaller than the wavelength, and a value for a range is a mean over photon energy. The dip is the lowest clear local minimum from 390 to 750 nm, and its place is only rough.", "The lowest plasmon is taken as the first energy at which ε₁ rises through zero with an ε₂ under 2, or under 5 if that zero is sharp. The strongest peak of energy loss can lie far higher. Over 8 eV ε₁ often grazes zero, so the plasmon can be many eV wide, and another zero could have counted. Its energy hasn't been tested against measurement.", "The remaining notes are on the crystal's structure and ground state.", "r²SCAN puts the magnetic metals Cr, Fe and Co too low in energy beside many of their compounds, so one that has been made can seem unstable, most of all where that element is among its competing phases."], "values": {"unscreened_plasma_energy_of_free_electrons_eV": 4.05, "least_unscreened_plasma_energy_over_polarisations_eV": 3.63, "polarisation_of_plasmon_and_onset": "along a", "lowest_plasmon_eV": 15.97, "interband_onset_eV": null, "reflectance_percent": {"450 nm": 56, "550 nm": 54, "633 nm": 53, "650 nm": 53}, "permittivity_at_633_nm": {"ε1": 1.4, "ε2": 20}, "dip_in_reflectance": {"wavelength_nm": 630, "reflectance_percent": 53}, "interband_ε2": {"0.5 eV": 53, "0.75 eV": 36, "1 eV": 27, "1.25 eV": 24, "1.5 eV": 22, "2 eV": 20, "3 eV": 11, "5 eV": 8.4}, "colour_CIELAB": {"L*": 79, "a*": -2, "b*": -1, "C*": 2}, "sunlight_absorbed_by_an_opaque_piece_percent": 42, "daylight_through_a_10_nm_film_percent": 22, "width_of_hyperbolic_range_eV": 0.0, "absorption_of_a_small_sphere_in_water_um2_per_um3": {"400 to 700 nm": 17, "700 to 1350 nm": 5.8}, "mean_interband_ε2_from_800_to_2500_nm": 31}, "structure": {"cell": {"a": 3.955, "b": 9.331, "c": 6.808}, "sites": [["Sc", "4c", 0, 0.0639, 0.25], ["Co", "4c", 0, 0.7878, 0.25], ["Al", "8f", 0, 0.348, 0.0537]], "relaxed_in": "r²SCAN", "starting_structure": "a calculated one from the Alexandria database"}, "ground_state": {"method": "r²SCAN", "program": "dft", "energy_above_hull_meV_per_atom": 29, "magnetic_order": "none"}, "notes_on_the_results": {"notes": ["The free electrons' plasma energy is 4.05 eV (4.4 along a, 3.6 along b and 4.1 along c). The plasmon is given for light polarised along a, where the crystal conducts best. That polarisation's ε₁ first rises through zero at 2.99 eV, but with an ε₂ of 8.3 that is too damped to count as a plasmon. The lowest zero that is sharp, or has little loss, is the plasmon at 15.97 eV.", "For light polarised along a, the ε₂ of the transitions between bands is already over 1 at 0.3 eV, the lowest energy that is looked at, so no onset is given. A clear window, in which it stays under 1 just above the plasmon, is looked for only where the plasmon lies under 5 eV.", "At 633 nm, by axis, ε is −2.1 + 16i along a, 3.5 + 26i along b and 2.6 + 18i along c. Depending on the polarisation, it reflects 53% along a, 56% along b and 49% along c, a contrast of 6 points by the unrounded values.", "The absorption of a small sphere of it in water has no strong, clear peak between 0.5 and 5 eV, but rises to 57 μm² per μm³ by 5 eV. The sphere's plasmon needs ε₁ near −3.5 and a small ε₂.", "From 3.75 eV to 5.69 eV, ε₁ is negative for one polarisation and positive for another, and that is the widest of several such stretches. But to count as hyperbolic it has to be larger in size than ε₂ in both, and no such range is 0.05 eV wide. Within that stretch it comes nearest at 4.21 eV, where ε is 2.3 + 7.8i along a, −2.0 + 6.8i along b and 1.0 + 9.5i along c.", "The remaining notes are on the crystal's structure and ground state.", "Another structure of this formula, one from Alexandria in space group Pnma, lies 14 meV per atom below the crystal."]}, "run_times": {"this_property": ["r²SCAN single point with independent-particle optics (8 atoms, 540 k-points, 270-point k-mesh for the optics, 95 bands, k·p interpolation between the k-points): 74 s on 4 vCPUs (Intel Xeon)."]}}